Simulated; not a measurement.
{"material": "amorphous Hf₀.₉Sr₀.₁O₁.₉ on 4H-SiC", "family": "amorphous insulators on GaN and silicon carbide", "design": {"channel": "4H-SiC", "host": "Hf", "guest": "Sr", "share": 0.1, "nitrogen": 0}, "what": "band alignment of amorphous Hf₀.₉Sr₀.₁O₁.₉ on 4H-SiC(0001)", "method": "The line-up is the mean of 10 stacks in r²SCAN, and the insulator's edges are the median of 6 vibrating cells in dielectric-dependent PBE0. All were quenched with the learned potential PET-MAD. The channel's edges are HSE06's, with spin–orbit coupling. The code is our DFT code, but for the channel's lattice and spin–orbit shift and the permittivity, which are VASP's. The interfaces are abrupt, with no interlayer. A stack has a gap if r²SCAN gives it over 0.3 eV at its one k-point. The others are averaged in, and the barriers are unsound if they are the majority. The optical permittivity is from r²SCAN in VASP.", "check_against_measurements": {"summary": "Barriers for holes were compared with 18 photoemission values from three groups, mostly of simple oxides on GaN. A change of insulator within one group's values was 0.63 eV off, against 1.03 eV for predicting no change, but among the metal oxides alone it was hardly better than predicting no change. Barriers for electrons failed the same check (1.6 eV off, no better than no change), and oxynitrides, the interface's own dipole and the other properties are unchecked.", "properties": {"barrier for holes": {"bar": "missed, with an error in a change of 0.63 eV, where 0.5 was allowed and predicting no change gives 1.03", "least_change_taken_as_resolved": "0.65 eV"}}, "failed": {"barrier for electrons": "an error in a change of 1.63 eV, against a bar of 0.50 and 1.60 for predicting no change"}}, "known_limit": "Against 12 measured cases on GaN and SiC, ten of this method's conduction edges were within about 0.8 eV, as often high as low. MgO's was about 3 eV too low, and that of an oxide of Al and Ti 1.5 eV too high. So a change in the barrier for electrons between insulators was no better than predicting none.", "caveats": ["By our own rule, a cell is partly crystallised if its cations' strongest Bragg peak is over half a perfect crystal's. Glassy ones have 0.15 to 0.4 of it, and some lie between.", "The hybrid's gaps of these glasses can miss those of real films by about 2 eV either way. Silica's is 9.9 eV against a measured 8.9 (Afanas'ev and Stesmans, 2000), and MgO's barriers on GaN are 2.3 eV for holes and 0.1 for electrons, against a measured 1.2 and 2.8 (Supardan and colleagues, 2019)."], "against_photoemission": "This very pair wasn't compared. In the check's HfO₂ on 4H-SiC, the insulator's conduction edge over the channel's valence edge is 0.23 eV above one group's measured value, and the barrier for holes is 0.57 eV above one group's measured value. This design may miss by another amount.", "percent_of_stacks_with_a_gap": 100.0, "channel_gap_ev": 3.137, "values": {"electron_barrier_ev": 0.834, "hole_barrier_ev": 2.16, "insulator_gap_ev": 6.13, "density_g_cm3": 8.561, "optical_permittivity": 3.993}, "standard_errors_of_sampling": {"electron_barrier_ev": 0.088, "hole_barrier_ev": 0.095, "insulator_gap_ev": 0.084, "density_g_cm3": 0.088, "optical_permittivity": 0.053}, "partly_crystallised_but_counted_with_the_rest": {"stacks": "0 of 10", "cells_of_the_glass": "0 of 6"}, "definitions": "The barrier for holes is the channel's valence edge less the insulator's, and that for electrons is the insulator's conduction edge less the channel's. By our own rule, the glass's valence edge passes over one filled level for every 20 anions, which in oxides usually puts it 0.2 to 0.7 eV under the highest, and with nitrogen can put it further. Its conduction edge passes over up to as many empty levels that are spread over fewer than ten atoms.", "run_times": ["r²SCAN and HSE06 on the channel's crystal in our DFT code (8 atoms): 8 s on 16 vCPUs (Intel Xeon).", "melt, quench and vibrations of the glass with PET-MAD, 6 runs (99 atoms): 795 to 2,281 s each on 4 vCPUs (AMD EPYC, Intel Xeon).", "r²SCAN relaxation of the glass in our DFT code, 6 runs (99 atoms): 167 to 501 s each on 16 vCPUs (AMD EPYC, Intel Xeon).", "levels of the glass in our DFT code, once with HSE06 and twice with dielectric-dependent PBE0, 6 runs (99 atoms): 521 to 1,054 s each on 16 vCPUs (AMD EPYC).", "melt and quench of the insulator on the channel with PET-MAD, 10 runs (273 atoms): 629 to 1,533 s each on 16 vCPUs (AMD EPYC, Intel Xeon).", "r²SCAN relaxation of the stack in our DFT code, 10 runs (369 atoms): 225 to 773 s each on 16 vCPUs (AMD EPYC)."]}